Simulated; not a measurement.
{"molecule": "CuCp(C2H4)", "what": "The cross section and rate for the ionisation of (cyclopentadienyl)(ethylene)copper by electrons, with its polarisability, in the gas", "formula": "C7H9Cu", "ligands": {"Cp": "cyclopentadienyl", "C2H4": "ethylene"}, "about": "Each species is calculated as one molecule in vacuum, in its lowest form found. Molecules are chosen to fill series, and some have never been made.", "series": ["The ions of MCp(C2H4), in the gas", "The ions of Cu(C2H4)X, in the gas", "The ions of CuCpL (L neutral), in the gas"], "method": {"structure": "The lowest form found of the neutral, a singlet, from starts that the learned potential OrbMol-v2 proposed. It was relaxed in ωB97X-D3(BJ), in PySCF.", "cross_section": "The binary-encounter-Bethe (BEB) model of Kim and Rudd (Phys. Rev. A 50, 3954), a formula with no fitted constant, on the binding and kinetic energies of Hartree–Fock orbitals from PySCF 2.15.1. Those are in def2-TZVP. The level with the largest share (95%) of the orbital that ωB97X-D3(BJ)'s ion lacks is moved to ωB97M-V's vertical ionisation energy, as is any that lies above that, and the others keep Hartree–Fock's energies, which are often too deep. The rates depend strongly on those levels, so they're rougher than the peak. It's the total over all the ions that a collision gives, but leaves out excitation followed by autoionisation. Orbitals of like energies are listed together. Atoms beyond Ne have that basis uncontracted, and SBKJC core potentials, after Huo and Kim (Chem. Phys. Lett. 319, 576). Ionisation from those cores is left out.", "on_G₀W₀'s_levels": "The same sum, on ωB97X-D3(BJ)'s orbitals in that basis, with their binding energies from PySCF's G₀W₀ (density-fitted, by analytic continuation), and with no level moved. Each estimates a band of the photoelectron spectrum, without spin–orbit coupling, though beyond about 20 eV a real band often breaks up into satellites. Levels that DFT puts deeper than 40 eV only keep DFT's energies, and are marked so. A level's make-up is Löwdin's, in the free atoms' orbitals.", "dipole_and_polarisability": "ωB97M-V without its VV10 term, in PySCF, with all electrons in x2c-TZVPPall and diffuse functions. The polarisability is the electronic part alone, from the dipole in small static fields."}, "checks_against_measurements": ["On 1 measured peak cross section of a transition metal's compound, BEB on Hartree–Fock's levels is off by 0.30 Å² (2.0%), but that is too few to judge. BEB on G₀W₀'s levels is off by 9.7%.", "The rates, and the cross sections away from the peak, aren't checked.", "On 23 measured first photoelectron bands of transition metals' compounds (mostly closed shells), G₀W₀ is off by a mean of 0.25 eV (2.6%) and at most 0.7 eV, which passes the limit of 5% that was set beforehand. Their deeper levels aren't checked.", "On 16 measured polarisabilities (of hydrides, halides, three metallocenes and OsO4), ωB97M-V is off by a mean of 0.31 Å³ (3.6%), which passes the limit of 6% that was set beforehand, as do its trends. It had no case like this one, so this counts as unchecked."], "vertical_ionisation_energy_eV": {"ωB97M-V": 7.5, "PBE0-D3(BJ)": 7.43, "r²SCAN-D4": 7.36, "B2GP-PLYP-D3(BJ)": 7.58, "CCSD(T)": 7.61}, "Hartree–Fock_orbitals_[binding_eV,kinetic_eV,electrons]": [[7.6, 42.1, 4, "moved to the ionisation energy"], [11.3, 68.7, 2], [12.8, 185.5, 2], [13.4, 133.6, 4], [13.5, 110.8, 2], [13.6, 158.5, 2], [13.9, 122.7, 2], [14.0, 181.8, 2], [14.5, 78.3, 2], [14.7, 65.0, 4], [14.9, 110.2, 2], [17.0, 49.0, 2], [18.3, 32.8, 2], [18.7, 31.8, 2], [19.5, 36.6, 4], [22.5, 35.7, 2], [25.4, 41.7, 4], [29.0, 40.0, 2], [31.2, 38.0, 2], [92.5, 137.5, 6], [141.2, 72.2, 2], [305.5, 435.9, 14]], "BEB_cross_section_Å²": {"8 eV": 0.211, "10 eV": 1.11, "12 eV": 1.94, "15 eV": 3.35, "20 eV": 6.28, "30 eV": 11.2, "50 eV": 16.0, "70 eV": 17.5, "100 eV": 17.6, "200 eV": 15.0, "500 eV": 9.45, "1000 eV": 5.93}, "its_peak": {"eV": 86, "Å²": 17.7}, "BEB_rate_coefficient_for_Maxwellian_electrons_m³_per_s": {"kT = 2 eV": {"value": 1.1e-15, "with_the_methods'_highest_and_lowest_ionisation_energies": [1.1e-15, 1.2e-15]}, "kT = 3 eV": {"value": 5.9e-15, "with_the_methods'_highest_and_lowest_ionisation_energies": [5.6e-15, 6.2e-15]}, "kT = 5 eV": {"value": 2.8e-14, "with_the_methods'_highest_and_lowest_ionisation_energies": [2.7e-14, 2.9e-14]}, "kT = 10 eV": {"value": 1.2e-13, "with_the_methods'_highest_and_lowest_ionisation_energies": [1.2e-13, 1.2e-13]}}, "on_G₀W₀'s_levels": {"G₀W₀_levels_[binding_eV,kinetic_eV,electrons,make-up]": [[7.5, 72.2, 2, "84% C 2p"], [7.7, 52.5, 2, "90% C 2p"], [9.5, 189.0, 2, "66% Cu 3d, 27% C 2p"], [9.9, 251.1, 4, "94% Cu 3d"], [10.3, 193.9, 4, "72% Cu 3d, 24% C 2p"], [11.5, 77.9, 2, "75% C 2p, 21% Cu 3d"], [12.6, 40.0, 4, "77% C 2p"], [13.2, 30.2, 2, "88% C 2p"], [13.3, 50.6, 4, "64% C 2p, 25% H 1s"], [13.5, 34.8, 2, "50% C 2p, 45% H 1s"], [15.3, 42.2, 2, "65% C 2p, 25% H 1s"], [16.6, 28.8, 2, "65% C 2p, 27% H 1s"], [17.0, 29.1, 2, "55% C 2p, 29% H 1s"], [17.4, 37.0, 4, "48% C 2p, 25% C 2s"], [20.0, 36.3, 2, "36% C 2s, 35% H 1s"], [21.9, 42.4, 4, "55% C 2s, 30% C 2p"], [25.0, 40.7, 2, "64% C 2s, 21% H 1s"], [26.4, 38.5, 2, "63% C 2s, 25% C 2p"], [79.5, 137.3, 6, "100% Cu 3p", "DFT's"], [123.3, 72.0, 2, "98% Cu 3s", "DFT's"], [279.6, 435.5, 14, "99% C 1s", "DFT's"]], "BEB_cross_section_Å²": {"8 eV": 0.114, "10 eV": 0.788, "12 eV": 1.7, "15 eV": 3.78, "20 eV": 7.84, "30 eV": 14.1, "50 eV": 19.6, "70 eV": 21.1, "100 eV": 21.0, "200 eV": 17.6, "500 eV": 11.0, "1000 eV": 6.86}, "its_peak": {"eV": 82, "Å²": 21.3}, "BEB_rate_coefficient_for_Maxwellian_electrons_m³_per_s": {"kT = 2 eV": 1e-15, "kT = 3 eV": 5.9e-15, "kT = 5 eV": 3.2e-14, "kT = 10 eV": 1.5e-13}, "agreement": "Its first level, at 7.51 eV, is within 1% of ωB97M-V's vertical ionisation energy. Its peak is 20% above that on Hartree–Fock's levels, and its rate at kT = 3 eV is 1% above theirs."}, "in_ωB97M-V": {"dipole_moment_D": 2.57, "mean_polarisability_Å³": 15.6}, "atoms_in_ωB97X-D3(BJ)_Å": "Cu 0.000 0.000 0.000; C 1.893 -1.043 0.481; C 1.942 0.269 1.019; C 1.842 1.197 -0.067; C 1.751 0.453 -1.277; C 1.751 -0.932 -0.938; H 1.957 -1.974 1.046; H 2.056 0.529 2.072; H 1.877 2.283 0.017; H 1.683 0.868 -2.283; H 1.706 -1.763 -1.642; C -1.856 0.607 0.506; C -1.919 -0.598 -0.168; H -2.028 1.554 -0.016; H -1.888 0.643 1.600; H -2.144 -0.632 -1.239; H -1.999 -1.544 0.376", "run_times": ["ωB97X-D3(BJ) relaxations of a neutral species, with its vibrations, and its single points in four functionals and with spin–orbit coupling, and its ions at that structure, its Hartree–Fock orbitals and its dipole in small fields, in PySCF (17 atoms): 634 s on 8 vCPUs (Intel Xeon).", "ωB97X-D3(BJ) single points of a neutral and its cation, with the neutral's Hartree–Fock orbitals and G0W0 levels, in PySCF (17 atoms): 125 s on 8 vCPUs (AMD EPYC)."]}